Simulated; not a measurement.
{"formula": "LiNiNpS3", "space_group": "P2_1/m", "property": "band gap", "method": {"name": "HSE06, without phonons or spin–orbit coupling", "program": "dft", "known_error": "In our tests HSE06 gave no result for about one crystal in 500."}, "notes": ["The remaining notes are on the crystal's structure and ground state.", "A partly filled 5f shell has several states in r²SCAN, and a calculation can end in one that is up to 0.1 eV per atom above the lowest, with another gap and another ranking of the magnetic orders.", "The ground state's moments on neptunium are the spins alone, without the orbital moments that spin–orbit coupling brings. The real moments on neptunium, and their order, may be quite different, or they may vanish.", "r²SCAN puts the filled 5f levels of neptunium too high and the empty ones too low, which can close a gap.", "Without a U, r²SCAN can turn an insulating sulfide or selenide with moments into a metal, as r²SCAN did GaV₄S₈ in our tests, though most such metals had no gap in HSE06 either.", "r²SCAN can give a metal moments that are too large, or that the real one lacks, and can choose the wrong order."], "caution": "The crystal's structure or ground state is in some doubt; see the notes after the results.", "values": {"band_gap_eV": null}, "structure": {"cell": {"a": 7.531, "b": 3.851, "c": 9.026, "beta": 100.31}, "sites": [["Li", "2e", 0.1577, 0.25, 0.1347], ["Ni", "2e", 0.0798, 0.25, 0.5841], ["Np", "2e", 0.6666, 0.25, 0.1736], ["S", "2e", 0.0788, 0.25, 0.8384], ["S", "2e", 0.6024, 0.25, 0.8578], ["S", "2e", 0.7864, 0.25, 0.4705]], "relaxed_in": "r²SCAN", "starting_structure": "a calculated one from the Alexandria database"}, "ground_state": {"method": "r²SCAN", "program": "dft", "energy_above_hull_meV_per_atom": 68, "band_gap_eV": 0.0, "band_gap_with_spin_orbit_eV": 0.0, "magnetic_order": "antiferromagnetic", "kind_of_order_is_decided_in_this_method": false}, "notes_on_the_results": {"notes": ["HSE06 gave no result. The run of HSE06 didn't finish.", "The remaining notes are on the crystal's structure and ground state.", "The magnetic order is undecided, since the lowest states are too close to rank with confidence."]}, "run_times": {"this_property": ["HSE06 single point with band energies, unfinished (24 atoms, 36 k-points, bands at 10 k-points, spin-polarised): 10 h on 32 vCPUs (Intel Xeon).", "PBEsol+U single point, 7 runs (24 atoms, 6 k-points, spin-polarised): 24 s to 7.2 min each on 4 vCPUs (Intel Xeon), summing to 12 min.", "PBEsol+U search for the lowest filling of the orbitals (24 atoms, 6 k-points, spin-polarised, light settings): 5.8 min on 4 vCPUs (Intel Xeon).", "HSE06 single point with band energies, with its SCF unconverged, 2 runs (24 atoms, 36 k-points, bands at 10 k-points, spin-polarised): 5.7 to 7.1 min each on 32 vCPUs (Intel Xeon).", "Together these used 328 vCPU-hours."]}}